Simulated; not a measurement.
{"formula": "Na2TlYBr6", "space_group": "R3", "property": "relaxed structure and formation energy", "method": {"name": "r²SCAN+rVV10", "program": "our DFT code"}, "notes": ["A learned potential took the relaxation's first steps, and DFT finished it. No distortion of lower symmetry was looked for, except any that an order of spins or orbitals brings, so the crystal may be unstable against one.", "The values with spin–orbit coupling rest on a further run, with no atom moved. All the others leave it out. In our tests on six compounds, our DFT code and VASP differed by 0.01 eV per atom on average in the coupling's effect on the formation energy.", "The hull is built from a list of measured and predicted phases of these elements, in the same method. Most of those were relaxed by a learned potential and then loosely by DFT, which in a few left the potential's cell as it was.", "In our tests the cohesive energies of 22 transition metals missed by 0.4 eV per atom on average, and a compound carries its elements' errors in proportion.", "Without spin–orbit coupling, which lowers free atoms of Tl, Pb, Bi and Po, the cohesive energy is too high.", "A label such as Na1 counts that element's sites, in the structure's order.", "The formation energy is relative to bcc Na, hcp Tl, hcp Y (ferromagnetic in r²SCAN+rVV10, unlike the real metal; the moments lower that metal by about 40 meV per Y atom) and solid Br₂.", "Our list of phases has no other structure of this formula, so none was compared.", "The gap of a halide in r²SCAN+rVV10 is typically 25 to 35% too narrow, by our tests.", "With spin–orbit coupling a gap in r²SCAN+rVV10 is usually too narrow, so it needn't be nearer the real one than the gap without."], "structure": {"cell": {"a": 7.424, "c": 20.285}, "sites": [["Na", "3a", 0, 0, 0], ["Na", "3a", 0, 0, 0.4826], ["Tl", "3a", 0, 0, 0.1951], ["Y", "3a", 0, 0, 0.6744], ["Br", "9b", 0.0062, 0.3237, 0.7468], ["Br", "9b", 0.0171, 0.6106, 0.2528]], "relaxed_in": "r²SCAN+rVV10", "before_relaxation": {"source": "a calculated one from the Alexandria database", "space_group": "R3", "cell": {"a": 7.605, "c": 20.845}, "sites": [["Na", "3a", 0, 0, 0], ["Na", "3a", 0, 0, 0.4852], ["Tl", "3a", 0, 0, 0.1956], ["Y", "3a", 0, 0, 0.6782], ["Br", "9b", 0.0085, 0.3202, 0.7488], ["Br", "9b", 0.0263, 0.6241, 0.2584]]}}, "values": {"formation_energy_eV_per_atom": -1.747, "energy_above_hull_meV_per_atom": 33, "cohesive_energy_eV_per_atom": 3.53, "band_gap_eV": 4.18, "gap_is_direct": false, "least_direct_gap_eV": 4.28, "density_g_per_cm3": 4.21, "volume_Å3_per_atom": 32.27, "magnetic_order": "none", "formation_energy_with_spin_orbit_eV_per_atom": -1.727, "band_gap_with_spin_orbit_eV": 3.86, "least_direct_gap_with_spin_orbit_eV": 3.93, "dimensions_of_bonding": 3, "is_polar": true, "nearest_neighbours_Å": {"Y–Br": 2.8, "Na–Br": 2.88, "Tl–Br": 3.18}, "neighbours": {"Na1": "6 Br (3 at 2.88 and 3 at 2.97 Å) [NaBr₆ octahedron, angles 80 to 97°]", "Na2": "6 Br (3 at 2.92 and 3 at 3.02 Å) [NaBr₆ octahedron, angles 77 to 99°]", "Tl": "6 Br (3 at 3.18 and 3 at 3.41 Å) [TlBr₆ octahedron, angles 78 to 107°]", "Y": "6 Br (3 at 2.80 and 3 at 2.81 Å) [YBr₆ octahedron, angles 84 to 97°]", "Br1": "1 Y at 2.80 Å, 2 Na at 2.92 and 2.97 Å and 1 Tl at 3.41 Å", "Br2": "1 Y at 2.81 Å, 2 Na at 2.88 and 3.02 Å and 1 Tl at 3.18 Å"}, "shortest_distances_of_other_pairs_Å": {"Na–Y": 3.89, "Na–Tl": 3.96}, "lowest_mixture_of_other_formulas": [{"formula": "NaBr", "space_group": "Fm-3m", "share_of_atoms": 0.4, "formation_energy_eV_per_atom": -1.8, "structure_is_from": "the Materials Project"}, {"formula": "Tl2YBr5", "space_group": "Pnma", "share_of_atoms": 0.4, "formation_energy_eV_per_atom": -1.586, "structure_is_by_analogy": true}, {"formula": "YBr3", "space_group": "C2/m", "share_of_atoms": 0.2, "formation_energy_eV_per_atom": -2.13, "structure_is_from": "the Materials Project"}], "energy_above_that_mixture_meV_per_atom": 33}, "notes_on_the_results": {"notes": ["Through its 6 Br, Na1 shares a face with 1 Tl, edges with 3 Y, and corners with 6 Na (Na–Br–Na 126 to 149°) and 3 Tl. Through its 6 Br, Na2 shares a face with 1 Y, edges with 3 Tl, and corners with 6 Na (Na–Br–Na 126 to 149°) and 3 Y. Through its 6 Br, Tl shares a face with 1 Na, edges with 3 Na, and corners with 3 Na and 6 Y. Through its 6 Br, Y shares a face with 1 Na, edges with 3 Na, and corners with 3 Na and 6 Tl.", "No moments survive from a start with parallel spins.", "The band gap is indirect, from the zone-boundary point k = (0, 0, 1.5) to a point near k = (0.38, 0.19, 0.58). The least direct gap lies at a point near k = (0, 0.1, 1.08). Here k is in the reciprocal axes of the conventional cell."], "on_the_method": {"known_error": "On compounds with a large volume per atom in our tests, it missed measured formation enthalpies by 0.06 eV per atom and volumes by 1.7% on average. Its competing phases and elements may have used any of our builds. Put on one zero, their energies agreed within 0.13 meV per atom in nine of ten, but about one magnetic run in fifty ended in another state."}}, "run_times": {"relaxation_and_ground_state": ["The learned potential PET-MAD, first guess at the structure, which DFT may not use (10 atoms): 12 s on 4 vCPUs (Intel Xeon).", "Our DFT code, r²SCAN+rVV10 single point, 2 runs (10 atoms): 7 s (3×3×3 k-mesh, spin-polarised) and 7 s (25 k-points) on 4 vCPUs.", "Our DFT code, r²SCAN+rVV10 relaxation (10 atoms, 3×3×3 k-mesh, 7 steps): 16 s on 4 vCPUs (Intel Xeon).", "Our DFT code, r²SCAN+rVV10 relaxation (10 atoms, 5×5×5 k-mesh, 2 steps): 5 s on 16 vCPUs (AMD EPYC).", "Our DFT code, r²SCAN+rVV10 single point with band energies, 2 runs (10 atoms, 3×3×3 k-mesh): 12 s (bands at 52 k-points) and 15 s (bands at 63 k-points) on 16 vCPUs (Intel Xeon).", "Our DFT code, r²SCAN+rVV10 single point with band energies (10 atoms, 3×3×3 k-mesh, bands at 15 k-points): 12 s on 4 vCPUs (Intel Xeon).", "Our DFT code, r²SCAN+rVV10+SOC single point with band energies, 2 runs (10 atoms, 25 k-points): 13 s (with a search for the band edges over many further k-points) and 14 s (bands at 12 k-points) on 16 vCPUs (Intel Xeon).", "Together these used 19 vCPU-minutes."]}}